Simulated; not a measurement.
{"formula": "Sr2Rh2Sn", "space_group": "C2/c", "property": "orbital make-up of the electronic states", "method": {"name": "r²SCAN, with Löwdin's projections of the states", "program": "our DFT code", "known_error": "In our tests on 61 crystals, our DFT code and VASP agreed within 0.05 eV on a centre and 1 point on a share nine times in ten, but another choice of orbitals often changes a share by 10 to 60% of itself, and typically moves a centre by 0.1 eV, or by 0.3 for an early metal's d and 0.7 for a metal's p."}, "notes": ["Our DFT code projects the states on free atoms' orbitals, made orthogonal by Löwdin's method, and our own script averages over energy, so counts and shares are approximate.", "A shell's centre is the mean energy of the middle 80% of its filled states, over all its element's atoms, and its marks are the means around their 10% and 90% points. Its count includes its share of the bonds, so a formally empty shell has one too.", "Energies are from the Fermi level, and states are counted down to −12 eV, or −17 for Sn 5s and Sn 5p. A shell may have gaps between its marks, so its centre is a mean and needn't be a level. Weight in a distant band can pull a mark far out, and the centre too.", "Densities of states are of both spins, and are converged to about 5%, except beside narrow peaks and in dips. Those at the Fermi level are averaged over about 0.1 eV, so beside a steep edge they take in its tail.", "The rest of the states lies in shells that aren't named, such as most elements' outer s, or in no orbital, as between the atoms. Most metals' empty p shells aren't projected on, so their neighbours' counts and shares take in part of that weight.", "The empty d shell of Sr is projected on for the shares, and not for the counts.", "The d shell of Sr is wide enough to take in part of the neighbours' states, so its weight at the Fermi level can be too high.", "These states are calculated without spin–orbit coupling, which would split Sn 5p."], "structure": {"cell": {"a": 10.276, "b": 6.081, "c": 8.066, "beta": 103.13}, "sites": [["Sr", "8f", 0.146, 0.1366, 0.1439], ["Rh", "8f", 0.1394, 0.3532, 0.5061], ["Sn", "4e", 0, 0.6038, 0.25]], "relaxed_in": "r²SCAN", "starting_structure": "a calculated one from the Alexandria database"}, "values": {"filled_shells": {"Rh 4d": {"electrons_per_atom": 8.7, "centre_eV": -1.9, "lower_mark_eV": -3.2, "upper_mark_eV": -0.8}, "Sn 5s": {"electrons_per_atom": 1.6, "centre_eV": -7.61, "lower_mark_eV": -8.2, "upper_mark_eV": -3.4}, "Sn 5p": {"electrons_per_atom": 3.1, "centre_eV": -2.68, "lower_mark_eV": -3.9, "upper_mark_eV": -0.5}}, "states_at_the_fermi_level_per_eV_per_atom": 0.45, "mean_states_per_eV_per_atom_in_ranges_from_the_fermi_level": {"−1.5 to 0 eV": 1.06, "−0.3 to 0 eV": 0.47, "0 to 0.3 eV": 0.51, "0 to 1.5 eV": 0.53}, "shares_at_the_fermi_level_percent": {"Rh 4d": 47, "Sn 5p": 22, "Sr 4d": 19, "Sn 5s": 2, "the rest": 11}, "states_at_the_fermi_level_per_eV_per_atom_of_its_element": {"Sr 4d": 0.21, "Rh 4d": 0.53, "Sn 5s": 0.039, "Sn 5p": 0.5}}, "ground_state": {"method": "r²SCAN", "program": "our DFT code", "energy_above_hull_meV_per_atom": 0, "magnetic_order": "none"}, "notes_on_the_results": {"notes": ["Within 1.5 eV of the Fermi level the density of states, per eV and atom and averaged over about 0.1 eV, is highest (2.59) at −1.40 eV. It stays above half of that from −2.68 to −1.23 eV, which reaches beyond those 1.5 eV. Within 1.5 eV of the Fermi level it is lowest (0.20) at +0.50 eV."]}, "run_times": {"this_property": ["Our DFT code, r²SCAN single point with density of states, 2 runs (10 atoms, 245 k-points, 1,521-point k-mesh for the density of states): 49 to 55 s each on 16 vCPUs (AMD EPYC).", "Of these, the runs added for the analysis of the shells (methods run: r²SCAN) used 13 vCPU-minutes.", "Of these, the runs added for the analysis of the Fermi level (methods run: r²SCAN) used 15 vCPU-minutes.", "A calculation may also rest on runs that weren't added for it."]}}